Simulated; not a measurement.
{"formula": "CsVO(PO4)", "space_group": "P2_12_12_1", "property": "relaxed structure and formation energy", "method": {"name": "r²SCAN+U (U = 1 eV on V)", "program": "dft", "known_error": "On oxides and halides with a U in our tests, it missed measured formation enthalpies by 0.03 eV per atom and volumes by 1% on average. Its competing phases and elements may have used any of our builds. Put on one zero, their energies agreed within 0.13 meV per atom in nine of ten, but about one magnetic run in fifty ended in another state."}, "notes": ["A learned potential took the relaxation's first steps, and DFT finished it. No distortion of lower symmetry was looked for, except any that an order of spins or orbitals brings, so the crystal may be unstable against one.", "The hull is built from a list of measured and predicted phases of these elements, in the same method. Most of those were relaxed by a learned potential and then loosely by DFT, which in a few left the potential's cell as it was.", "The energies of the metals with a U, and of O₂, F₂ and Cl₂, each have a shift that is fitted to measured formation enthalpies.", "A label such as O1 counts that element's sites, in the structure's order.", "The formation energy is relative to bcc Cs, V's fitted energy, black P (measured enthalpies usually start from red P or else from white P, which lies higher) and O₂'s fitted energy.", "Our list of phases has no other structure of this formula, so none was compared.", "In our tests on six oxides and oxyhalides of Ti or V with one d electron, the gap in r²SCAN with a U was 0.1 to 0.7 eV too narrow in three, but about 0.8 too wide in the three whose measured gaps are only 0.1 to 0.2 eV.", "r²SCAN+U can choose the wrong magnetic order, or give one to a crystal that really has none.", "A U can give moments to a compound with one d electron that really has none, as it does the metal SrVO₃, and VO₂, whose ions really pair."], "caution": "Some of these results are doubtful; see the notes after them.", "values": {"formation_energy_eV_per_atom": -2.564, "energy_above_hull_meV_per_atom": 0, "band_gap_eV": 2.69, "gap_is_direct": true, "least_direct_gap_eV": 2.69, "density_g_per_cm3": 3.53, "volume_Å3_per_atom": 17.36, "magnetic_order": "ferromagnetic", "kind_of_order_is_decided_in_this_method": false, "net_moment_μB_per_formula_unit": 1.0, "dimensions_of_bonding": 3, "is_polar": false, "nearest_neighbours_Å": {"P–O": 1.52, "V–O": 1.6, "Cs–O": 3.08}, "neighbours": {"Cs": "10 O at 3.08 to 3.72 Å [2 more O at 4.11 to 4.21 Å]", "V": "5 O (1 at 1.60 and 4 at 1.96 to 2.00 Å) [VO₅ square pyramid]", "P": "4 O (1 at 1.52, 1 at 1.53 and 2 at 1.56 Å)", "O1": "1 P at 1.53 Å, 1 V at 1.97 Å (P–O–V 134°) and 1 Cs at 3.26 Å", "O2": "1 V at 1.60 Å and 3 Cs (1 at 3.08, 1 at 3.13 and 1 at 3.37 Å)", "O3 and O4": "1 P at 1.56 Å, 1 V at 1.98 to 2.00 Å (P–O–V 93 to 94°) and 2 Cs at 3.08 to 3.39 Å", "O5": "1 P at 1.52 Å, 1 V at 1.96 Å (P–O–V 152°) and 2 Cs at 3.33 and 3.72 Å"}, "shortest_distances_of_other_pairs_Å": {"Cs–V": 3.89, "Cs–P": 3.92}, "lowest_mixture_of_other_formulas": [{"formula": "CsVP2O7", "space_group": "P2_1/c", "share_of_atoms": 0.458, "formation_energy_eV_per_atom": -2.602, "structure_is_from": "the Materials Project"}, {"formula": "Cs2V3O8", "space_group": "P4bm", "share_of_atoms": 0.271, "formation_energy_eV_per_atom": -2.466, "structure_is_from": "the Materials Project"}, {"formula": "Cs2VO(P2O7)", "space_group": "Pnma", "share_of_atoms": 0.271, "formation_energy_eV_per_atom": -2.57, "structure_is_from": "the Materials Project"}], "energy_above_that_mixture_meV_per_atom": -7}, "measured": ["Measured at 296 K: a = 7.366 Å, b = 7.615 Å and c = 9.803 Å (Lii and Liu, Journal of Solid State Chemistry, 1993; COD 1545146). The relaxed volume is 1.0% larger. In the measured cell, the relaxed fractional coordinates put every atom within 0.08 Å of its measured place.", "Measured: volume 17.18 Å³/atom (296 K, diffraction)."], "structure": {"cell": {"a": 7.391, "b": 7.702, "c": 9.758}, "sites": [["Cs", "4a", 0.1311, 0.1357, 0.336], ["V", "4a", 0.1113, 0.5691, 0.5399], ["P", "4a", 0.1579, 0.3647, 0.8446], ["O", "4a", 0.0129, 0.7529, 0.6586], ["O", "4a", 0.0507, 0.9588, 0.0257], ["O", "4a", 0.1557, 0.5062, 0.9587], ["O", "4a", 0.1739, 0.7409, 0.3934], ["O", "4a", 0.1922, 0.4442, 0.7041]], "relaxed_in": "r²SCAN+U (U = 1 eV on V)", "before_relaxation": {"source": "a measured one from the Crystallography Open Database", "space_group": "P2_12_12_1", "cell": {"a": 7.366, "b": 7.615, "c": 9.803}, "sites": [["Cs", "4a", 0.129, 0.135, 0.3353], ["V", "4a", 0.1122, 0.572, 0.5417], ["P", "4a", 0.158, 0.3694, 0.8455], ["O", "4a", 0.016, 0.7616, 0.6575], ["O", "4a", 0.0506, 0.9611, 0.0202], ["O", "4a", 0.1585, 0.514, 0.9582], ["O", "4a", 0.1767, 0.7407, 0.3914], ["O", "4a", 0.1946, 0.4496, 0.7053]]}}, "notes_on_the_results": {"notes": ["The lowest orders that were compared lie within 1 meV per magnetic atom of each other, so in this method the crystal would order only below about 10 K, if at all, unless other pairs of spins couple more strongly.", "Through its 5 O, V shares an edge with 1 P, and corners with 2 P. Through its 4 O, P shares an edge with 1 V, and corners with 2 V. That count leaves out Cs.", "The relaxed crystal is itself among the listed phases, one from the Materials Project, and the Materials Project or the COD lists a sample in its space group.", "The magnetic order is undecided, since the lowest states are too close to rank with confidence.", "The gap depends on the order: in r²SCAN+U and on the same k-points, another state, with opposed spins and no net moment, has a gap that is 0.07 eV wider.", "Occupations of the d shells' natural orbitals, out of 1 for each spin, with U = 1 eV on V: V, majority 0.99, 0.37, 0.30, 0.29, 0.23 and minority 0.31, 0.24, 0.23, 0.22, 0.07.", "The electrons with a U may settle in several states, and this is the lowest that a search found in this cell.", "The band gap is direct, at Γ. Both edges of the gap belong to the majority spin. The valence bands are as high at a point near k = (0, 0, 0.22), to within 0.01 eV. Here k is in the reciprocal axes of the conventional cell."]}, "run_times": {"relaxation_and_ground_state": ["The learned potential PET-OMat, first guess at the structure, which DFT may not use (32 atoms): 10 s on 4 vCPUs (Intel Xeon).", "r²SCAN+U single point, 20 runs (spin-polarised): from 19 s (32 atoms, 3×3×3 k-mesh, light settings) to 90 s (32 atoms, 72 k-points) on 16 vCPUs, summing to 11 min.", "r²SCAN+U single point, 3 runs (32 atoms, light settings): from 23 s (3×3×3 k-mesh) to 35 s (12 k-points, spin-polarised) on 4 vCPUs (AMD EPYC), summing to 91 s.", "r²SCAN+U search for the lowest filling of the orbitals, 2 runs (32 atoms, 4 k-points, spin-polarised, light settings): 23 to 26 s each on 4 vCPUs (AMD EPYC).", "r²SCAN+U relaxation (32 atoms, 3×3×3 k-mesh, spin-polarised, 7 steps): 53 s on 16 vCPUs (AMD EPYC).", "r²SCAN+U single point with band energies, 2 runs (32 atoms, 72 k-points, spin-polarised): 62 s (bands at 18 k-points) and 78 s (bands at 43 k-points) on 16 vCPUs (AMD EPYC).", "Together these used 4.0 vCPU-hours."]}}